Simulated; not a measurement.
{"formula": "ZrNbGe", "space_group": "I4/mmm", "property": "plasma frequency and Fermi velocity", "method": {"name": "r²SCAN", "program": "The DFT code and BoltzTraP2 26.3.1", "known_error": "In our tests on 28 metals, its plasma frequencies missed the measured ones by 13% in the median and were mostly too high, most of all in the magnets Fe and FeSn, at 1.7 and 2.6 times the measured."}, "notes": ["BoltzTraP2 interpolated the bands from 525 irreducible k-points. The sums over the Fermi surface are at 300 K, without spin–orbit coupling. The plasma frequency is Drude's, unscreened. All electrons are taken to have one mean free path λ, which isn't calculated. Correlations that make electrons heavier are left out."], "values": {"plasma_frequency_eV": 4.49, "rms_fermi_velocity_1e5_m_per_s": 5.58, "resistivity_times_mean_free_path_1e-16_ohm_m2": 14.5, "lowest_plasma_frequency_eV": 3.55, "highest_plasma_frequency_eV": 4.89, "resistivity_times_mean_free_path_along_best_axis_1e-16_ohm_m2": 12.8, "resistivity_times_mean_free_path_along_worst_axis_1e-16_ohm_m2": 20.1}, "structure": {"cell": {"a": 3.865, "c": 14.961}, "sites": [["Zr", "4e", 0, 0, 0.177], ["Nb", "4c", 0, 0.5, 0], ["Ge", "4e", 0, 0, 0.3651]], "relaxed_in": "r²SCAN", "starting_structure": "a calculated one from the Alexandria database"}, "ground_state": {"method": "r²SCAN", "program": "dft", "energy_above_hull_meV_per_atom": 0, "magnetic_order": "none"}, "notes_on_the_results": {"notes": ["The plasma frequency is 4.89 eV in the ab plane and 3.55 along c, with a root mean square of 4.49. On their own k-mesh, these sums have 0.46 states per eV and atom at the Fermi level.", "The resistivity times λ is 12.8 × 10⁻¹⁶ Ω m² in the ab plane and 20.1 along c, with a harmonic mean of 14.5."]}, "run_times": {"this_property": ["r²SCAN single point with band energies, 2 runs (6 atoms, 400 k-points): 13 s (bands at 87 k-points) and 17 s (bands at 161 k-points) on 4 vCPUs (AMD EPYC).", "r²SCAN single point with band energies, 3 runs (6 atoms, 400 k-points): from 8 s (bands at 320 k-points) to 11 s (bands at 525 k-points) on 16 vCPUs (AMD EPYC), summing to 29 s.", "BoltzTraP2, band interpolation and Boltzmann transport, 3 runs (6 atoms, 4 bands): from 5 s (87 irreducible k-points) to 7 s (525 irreducible k-points) on 4 vCPUs (AMD EPYC), summing to 18 s.", "Together these used 11 vCPU-minutes."]}}